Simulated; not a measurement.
{"formula": "C11H7ClO3", "space_group": "P-1", "property": "orbital make-up of the electronic states", "method": {"name": "r²SCAN+rVV10, with Löwdin's projections of the states", "program": "our DFT code", "known_error": "In our tests on 61 crystals, our DFT code and VASP agreed within 0.05 eV on a centre and 1 point on a share nine times in ten, but another choice of orbitals often changes a share by 10 to 60% of itself, and typically moves a centre by 0.1 eV, or by 0.3 for an early metal's d and 0.7 for a metal's p."}, "notes": ["Our DFT code projects the states on free atoms' orbitals, made orthogonal by Löwdin's method, and our own script averages over energy, so counts and shares are approximate.", "A shell's centre is the mean energy of the middle 80% of its filled states, over all its element's atoms, and its marks are the means around their 10% and 90% points. Its count includes its share of the bonds, so a formally empty shell has one too.", "What a shell has below the lowest energy that is counted, as in the 2s bands of N, O and F, is left out, so its count can be short.", "Energies are from the valence-band top, and states are counted down to −12 eV. A shell may have gaps between its marks, so its centre is a mean and needn't be a level. Weight in a distant band can pull a mark far out, and the centre too.", "The shares of the highest filled and the lowest empty state are means over any states that are degenerate with them. Those within 0.3 eV can differ, since a flatter band nearby can outweigh that state.", "The rest of the states lies in shells that aren't named, such as most elements' outer s, or in no orbital, as between the atoms.", "The remaining notes are on the crystal's structure and ground state.", "In a crystal of molecules, the gap in r²SCAN+rVV10 was typically 35 to 45% narrower than by G₀W₀ in our tests."], "structure": {"cell": {"a": 3.8, "b": 10.915, "c": 10.958, "alpha": 97.16, "beta": 88.58, "gamma": 100.26}, "sites": [["C", "2i", 0.0166, 0.1201, 0.2495], ["C", "2i", 0.0099, 0.7549, 0.7617], ["C", "2i", 0.1028, 0.8724, 0.2771], ["C", "2i", 0.0917, 0.1023, 0.8264], ["C", "2i", 0.1252, 0.3374, 0.3308], ["C", "2i", 0.123, 0.9816, 0.839], ["C", "2i", 0.181, 0.0932, 0.3538], ["C", "2i", 0.2299, 0.3377, 0.9161], ["C", "2i", 0.2667, 0.2043, 0.9201], ["C", "2i", 0.2842, 0.3093, 0.4353], ["C", "2i", 0.3134, 0.1868, 0.4471], ["H", "2i", -0.0493, 0.3477, 0.9117], ["H", "2i", 0.1419, 0.7343, 0.8413], ["H", "2i", 0.2647, 0.9637, 0.9179], ["H", "2i", 0.3557, 0.3705, 0.8324], ["H", "2i", 0.3586, 0.3939, 0.9973], ["H", "2i", 0.387, 0.3835, 0.5071], ["H", "2i", 0.4443, 0.1651, 0.5263], ["O", "2i", 0.1785, 0.7732, 0.296], ["O", "2i", 0.2194, 0.9737, 0.3653], ["O", "2i", 0.4502, 0.1767, 0.9995], ["Cl", "2i", 0.0942, 0.4921, 0.3185]], "relaxed_in": "r²SCAN+rVV10", "starting_structure": "a measured one from the Crystallography Open Database"}, "values": {"filled_shells": {"C 2p": {"electrons_per_atom": 2.6, "centre_eV": -5.11, "lower_mark_eV": -9.8, "upper_mark_eV": -1.1}, "H 1s": {"electrons_per_atom": 0.7, "centre_eV": -5.38, "lower_mark_eV": -9.8, "upper_mark_eV": -3.2}, "O 2p": {"electrons_per_atom": 4.5, "centre_eV": -3.88, "lower_mark_eV": -8.0, "upper_mark_eV": -0.6}, "Cl 3p": {"electrons_per_atom": 5.1, "centre_eV": -2.88, "lower_mark_eV": -6.3, "upper_mark_eV": -1.2}}, "shares_within_0.3_eV_of_the_valence_band_top_percent": {"C 2p": 62, "O 2p": 19, "Cl 3p": 18, "the rest": 1}, "shares_within_0.3_eV_of_the_conduction_band_bottom_percent": {"C 2p": 81, "O 2p": 15, "H 1s": 1, "the rest": 3}, "shares_of_the_highest_filled_state_percent": {"C 2p": 65, "Cl 3p": 17, "O 2p": 17, "the rest": 1}, "shares_of_the_lowest_empty_state_percent": {"C 2p": 83, "O 2p": 13, "H 1s": 2, "the rest": 2}}, "ground_state": {"method": "r²SCAN+rVV10", "program": "our DFT code", "energy_above_hull_meV_per_atom": 261, "magnetic_order": "none"}, "notes_on_the_results": {"notes": ["The remaining notes are on the crystal's structure and ground state.", "Its volume ends 7% smaller than in the measured structure from which it began. The calculation leaves out thermal and zero-point expansion."]}, "run_times": {"this_property": ["Our DFT code, r²SCAN+rVV10 single point with density of states (44 atoms, 63 k-points, 450-point k-mesh for the density of states): 97 s on 16 vCPUs (AMD EPYC)."]}}